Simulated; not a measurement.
{"property": "binding of a point defect to a dislocation", "host": "GaP", "host_structure": "zinc-blende", "dislocation": "90° Shockley partial", "burgers_vector": "1/6⟨112⟩, 2.23 Å long", "line": "⟨110⟩", "glide_plane": "{111}", "core": "Ga core", "form": "glide set, with the double-period reconstruction", "defect": "Ge in place of Ga", "series": ["Substitutes for Ga, and its vacancy, at the 90° Shockley partial (Ga core; double period) in GaP, by defect", "Ge in place of Ga at the dislocations of GaP, by dislocation"], "definition": "The defect's energy in the perfect crystal less that at its best place found at the core, each over the same cell without it, so that a positive value means attraction. The defect is defined by the atoms added and removed, and may take any shape. The main value has the Fermi level at the middle of each method's own gap, and on each side the charge that HSE06 makes stable there, among those found. The cores' own bands keep their filling.", "cell": "A periodic cell of 576 atoms, 15.4 Å long along the line, has two straight dislocations of opposite sign, joined by a ribbon of intrinsic stacking fault. Each lies 19 Å from the nearest other, and the cell was strained to cancel its mean stress, except along the line. The two cores are chemically unlike, and can carry opposite charges, which shifts each one's electrostatic potential. One dislocation takes the defect.", "method": "Plane-wave PAW DFT in our DFT code, at 0 K, with no vibrations or spin–orbit coupling. Every run has a cutoff of 330 eV (the middle of its fade, and below the program's default for many elements) and Gaussian smearing of 0.01 eV. r²SCAN relaxed the structures, at its own lattice. The values in HSE06 and a dielectric-dependent r²SCAN hybrid (10.7% exact exchange, which is 1/ε∞ in r²SCAN) are single points on those. Each supercell's energy follows our DFT code's search for lower electronic states, magnetic ones included. The reference is a perfect supercell of 576 atoms with the same length along the line. Forces are under 0.02 eV/Å, at the k-point (¼, ¼, ¼). Charged cells have Kumagai and Oba's correction, with r²SCAN's static permittivity (a mean of 11.4), and the two cells are aligned by the potential at the atoms farthest from the cores. A charge counts only where our own test finds its carriers bound to the defect, and not spread through the cell or along a core. A carrier that only a hybrid's own relaxation would trap is missed.", "search": "At the core the learned potential PET-MAD made 64 relaxations, from unlike sites and from random leaps. At each charge of the main search another learned potential relaxed 44 starts. DFT relaxed 21 structures: the lowest of those and some sites picked for their strain or bonding, and at other charges its own lowest and some with a bond opened. The perfect crystal was searched likewise, with 7 in DFT.", "known_errors": "This kind of calculation missed its small check against measurements. In Si, r²SCAN binds neutral O 44% and neutral B 90% more strongly than measured, and neutral Au 53% more weakly, though measurements average over sites. A weaker check of sites, mostly against images of nitride alloys, passed with 9 of 10: in eight cases in GaN, AlN and diamond (four from one experiment) r²SCAN puts the solute on the observed side of the core, as its size alone would, and in GaN it picks the dislocation that gathers more Al, but not the one that gathers more Mg. Binding energies in other hosts, and the charge levels, are unchecked. In 15 repeats, a cell with 1.8 times the atoms changed r²SCAN's binding by 0.025 eV (3%) on average, and by up to 0.08 eV (20%) for a charged dopant in GaAs. In 5, a longer line changed it by 0.016 eV (1%) on average. In 29 random cases, two searches from different seeds, one twice as wide and neither with exchanges of atoms, gave main values within 0.05 eV in 25. For a vacancy and an interstitial in SiC they differed by 0.6 and 0.7 eV (19 and 66%). In 6 cases the energy at some charge differed by over 0.1 eV, so the other charges and the levels are less sure. On 67 bindings in 14 semiconductors, r²SCAN in VASP differed by 0.024 eV (2%) on average, and at most by 0.18 eV (43%), for Cu in InP. That leaves out five in which VASP ended in another spin state, and those in which it gave no value. In 58 tests of r²SCAN, PBEsol and RPBE on small cells, these settings gave forces within 0.5% of those at 600 eV with the default cores.", "doubts": ["A charged defect's binding here includes the electrostatic potential of a charged line, which depends on the distance to the other core, and in a real crystal on its screening."], "charge": {"at_the_core": 1, "in_the_perfect_crystal": 1}, "binding_energy_eV": {"r²SCAN": 0.97, "HSE06": 0.99, "dielectric-dependent r²SCAN hybrid": 1.0}, "agreement": "All find attraction. They span 0.03 eV, or 3% of their mean size.", "by_charge": {"+3": {"r²SCAN at the core": "3 P + 1 Ga at 2.34–2.57 Å, 0.0 μB, but not stable while the clean core is neutral, so the core itself may hold these carriers", "r²SCAN in the perfect crystal": "not calculated"}, "+2": {"r²SCAN at the core": "3 P + 1 Ga at 2.35–2.56 Å, 1.0 μB, but not stable while the clean core is neutral, so the core itself may hold these carriers", "r²SCAN in the perfect crystal": "not calculated"}, "+1": {"r²SCAN at the core": "3 P + 1 Ga at 2.35–2.57 Å, 0.0 μB", "r²SCAN in the perfect crystal": "4 P at 2.35 Å, 0.0 μB", "binding_eV": {"r²SCAN": 0.97, "HSE06": 0.99}}, "0": {"r²SCAN at the core": "changes the other dislocation's bonds, probably by passing carriers to it", "r²SCAN in the perfect crystal": "4 P at 2.42–2.43 Å, 1.0 μB"}, "−1": {"r²SCAN at the core": "changes the other dislocation's bonds, probably by passing carriers to it", "r²SCAN in the perfect crystal": "4 P at 2.46–2.48 Å, 0.0 μB, and metastable, as freeing carriers to a band gains 0.06 eV"}, "−3": {"r²SCAN at the core": "not calculated", "r²SCAN in the perfect crystal": "leaves electrons in a band"}}, "charge_levels": {"about": "Transitions between the charges that count, in eV above the perfect crystal's valence edge, so with no shallow, hydrogen-like ones. HSE06 has only the charges that r²SCAN makes stable, or nearly so, in or near its gap, at the core or in the crystal. The core's are given only within the window in which the clean core stays neutral, as judged by the clean array's bands and by opening a bond to trap two carriers.", "r²SCAN": {"crystal's_gap": 1.85, "in_the_perfect_crystal": {"+1/0": 1.67}, "window": [0.45, 1.27], "at_the_core": "none found", "binding_eV_with_the_Fermi_level_at_the_window's_ends": [0.97, 0.97]}, "HSE06": {"crystal's_gap": 2.23, "in_the_perfect_crystal": {"+1/0": 2.05}, "window": [0.75, 1.72], "at_the_core": "none found", "binding_eV_with_the_Fermi_level_at_the_window's_ends": [0.99, 0.99]}}, "by_place": {"about": "r²SCAN's binding at each unlike place that it relaxed, with the charge +1 there and in the perfect crystal.", "columns": ["x from the core's middle (Å)", "y", "the clean site's volume (% over the crystal's)", "nearest atoms", "binding (eV)"], "rows": [[-2.9, 0.7, 4.7, "3 P + 1 Ga at 2.35–2.57 Å", 0.97], [2.7, 0.8, 5.8, "3 P + 1 Ga at 2.34–2.57 Å", 0.96], [-0.7, 0.8, 1.6, "3 P + 1 Ga at 2.33–2.52 Å", 0.95], [0.6, 0.8, 2.1, "3 P + 1 Ga at 2.33–2.52 Å", 0.92], [2.1, 3.8, -5.1, "4 P at 2.31–2.34 Å", 0.53], [-0.3, -2.5, 7.1, "4 P at 2.37–2.44 Å", 0.13], [8.9, -8.9, 0.0, "4 P at 2.35–2.36 Å", 0.0, "between the dislocations"]]}, "structures_in_r²SCAN": {"about": "Of the main states. Atoms are given in Å from the guest, with z along the line, and at the core y normal to {111}. The crystal's nearest neighbours are 2.36 Å apart. A Löwdin charge depends on its basis, and suits only a comparison of the two places.", "clean_core": {"period_ang": 7.71, "in_7.71_ang_of_line": {"rings_of_3_4_5_or_7_atoms": {"5": 4, "7": 8}, "atoms_without_their_four_usual_neighbours": {"Ga bonded to 1 Ga and 3 P": 4}}, "shortest_and_longest_bonds_ang": {"Ga–P": [2.31, 2.51], "Ga–Ga": [2.46, 2.46]}, "least_and_greatest_bond_angle_deg": [93, 137]}, "at_the_core": {"ang_from_the_core's_middle": 3.0, "side": "the extra half-plane's (compressed)", "clean_site's_Voronoi_volume_percent_over_the_crystal's": 4.7, "clean_site's_neighbours": {"Ga": 1, "P": 3}, "electron's_potential_energy_at_the_clean_site_over_the_far_atoms'_eV": 0.84, "nearest_atoms": "3 P + 1 Ga at 2.35–2.57 Å", "ang_off_its_site": 0.02, "host_atoms_that_moved_over_0.3_bonds": 0, "Lowdin_charge_e": 0.19, "moment_added_to_the_cell_muB": 0.0, "charge_correction_eV": 0.07, "atoms": ["Ge 0.00 0.00 0.00", "P -1.27 -0.95 1.73", "P -0.47 2.29 -0.24", "P -1.02 -0.91 -1.98", "Ga 2.31 0.00 1.12", "Ga 1.74 3.07 -0.34", "Ga -0.16 -0.17 3.67", "P 3.55 -0.94 -0.58", "Ga -0.72 -3.30 1.68", "Ga -1.52 3.03 1.72", "Ga -3.48 -0.16 1.71", "P 2.76 2.26 1.59", "Ga -3.34 -0.16 -2.11", "Ga -0.68 -3.29 -2.10", "P 2.03 -0.97 3.28", "P 0.62 -3.95 -0.22", "Ga -1.52 3.01 -2.22", "Ga -0.14 -0.18 -4.05"]}, "in_the_perfect_crystal": {"nearest_atoms": "4 P at 2.35 Å", "ang_off_its_site": 0.0, "host_atoms_that_moved_over_0.3_bonds": 0, "Lowdin_charge_e": 0.33, "moment_added_to_the_cell_muB": 0.0, "charge_correction_eV": 0.07, "atoms": ["Ge 0.00 0.00 0.00", "P 0.00 2.35 0.00", "P -2.22 -0.78 0.00", "P 1.11 -0.78 1.92", "P 1.11 -0.78 -1.92", "Ga 3.36 0.02 1.92", "Ga 3.36 0.02 -1.92", "Ga -1.13 3.14 1.95", "Ga -1.13 3.14 -1.95", "Ga 1.11 -3.18 1.92", "Ga 1.11 -3.18 -1.92", "Ga 2.26 3.15 0.00", "Ga -3.34 0.02 1.95", "Ga -3.34 0.02 -1.95", "Ga -2.21 -3.18 0.00", "Ga -0.02 0.02 -3.87", "Ga -0.02 0.02 3.87"]}}, "run_times": ["r²SCAN relaxation of the host alone in the dipole's cell, with a search for lower electronic states, in our DFT code (576 atoms): 44 s on one H200.", "a search of a defect's sites and shapes, with the learned potential PET-MAD, 2 runs (576 atoms): 153 to 301 s each on 16 vCPUs (AMD EPYC 9755, Intel Xeon).", "r²SCAN relaxation of the defect in the dipole's cell, with a search for lower electronic states, in our DFT code, 21 runs (576 atoms): 41 to 145 s each on one H100.", "relaxations with a learned potential, and not DFT, 9 runs (576 atoms): 3 to 9 s each on one shared H100.", "r²SCAN relaxation of the host after the guest has left, in the dipole's cell, with a search for lower electronic states, in our DFT code (576 atoms): 64 s on one H100.", "HSE06 single point of the defect in the dipole's cell, with a search for lower electronic states, in our DFT code, 3 runs (576 atoms): 87 to 94 s each on one H100.", "HSE06 single point of the host alone in the dipole's cell, with a search for lower electronic states, in our DFT code (576 atoms): 79 s on one H200.", "r²SCAN relaxation of carriers that the clean core traps, in the dipole's cell, with a search for lower electronic states, in our DFT code, 2 runs (576 atoms): 54 to 75 s each on one H200.", "HSE06 single point of carriers that the clean core traps, in the dipole's cell, with a search for lower electronic states, in our DFT code (576 atoms): 81 s on one H200.", "dielectric-dependent r²SCAN hybrid single point of the defect in the dipole's cell, with a search for lower electronic states, in our DFT code (576 atoms): 125 s on one H100.", "dielectric-dependent r²SCAN hybrid single point of the host alone in the dipole's cell, with a search for lower electronic states, in our DFT code (576 atoms): 105 s on one H200.", "r²SCAN relaxation of the host alone in the perfect supercell, with a search for lower electronic states, in our DFT code (576 atoms): 35 s on one H200.", "r²SCAN relaxation of the defect in the perfect supercell, with a search for lower electronic states, in our DFT code, 7 runs (576 atoms): 42 to 126 s each on one H100.", "HSE06 single point of the defect in the perfect supercell, with a search for lower electronic states, in our DFT code, 3 runs (576 atoms): 91 to 110 s each on one H100.", "HSE06 single point of the host alone in the perfect supercell, with a search for lower electronic states, in our DFT code (576 atoms): 79 s on one H200.", "dielectric-dependent r²SCAN hybrid single point of the defect in the perfect supercell, with a search for lower electronic states, in our DFT code (576 atoms): 122 s on one H100.", "dielectric-dependent r²SCAN hybrid single point of the host alone in the perfect supercell, with a search for lower electronic states, in our DFT code (576 atoms): 112 s on one H200."]}